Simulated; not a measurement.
{"formula": "La2Ti2O7", "space_group": "Cmc2_1", "property": "shifts of the vibrations at Γ with pressure", "method": {"name": "harmonic modes at Γ, from force constants by perturbation theory in r²SCAN, in cells with 2% less and more volume, with the shape and atoms relaxed", "program": "The DFT code, with our own scripts for the modes and their slopes", "known_error": "In our tests on 14 insulators without moments, half of 62 measured slopes, all under 10 cm⁻¹ per GPa, were met within 0.4, and nine in ten within 1.1."}, "notes": ["A Grüneisen parameter is −d ln ν/d ln V, and a slope is that times the frequency over the bulk modulus, both at zero pressure and 0 K.", "Under 50 cm⁻¹ neither a Grüneisen parameter nor a slope counts as a value, since a small error in the forces can change them much.", "In our tests, two codes' Grüneisen parameters differed by up to 0.15 for lines above 170 cm⁻¹, and mostly by up to 0.4 for those from 90 to 150, and none under 90 was compared. For a line near 90 cm⁻¹ that pressure softens fast, they were −5.9 and −4.4.", "Polar modes are taken at their transverse frequencies.", "Wavevectors q are in the reciprocal axes of the conventional cell.", "The remaining notes are on the crystal's structure and ground state.", "A real form can lie above another if it is made at high pressure or temperature. DFT can also misrank two forms, as r²SCAN puts rutile above anatase, and hcp Co above bcc.", "In a wide-gap oxide of Ti, V, Nb, Ta, Mo or W, the gap in r²SCAN is typically 0 to 15% below the measured edge of absorption, by our tests."], "caution": "Some of these results are doubtful; see the notes after them.", "structure": {"cell": {"a": 3.908, "b": 25.593, "c": 5.582}, "sites": [["La", "4a", 0, 0.0525, 0], ["La", "4a", 0, 0.2022, 0.417], ["Ti", "4a", 0, 0.337, 0.4581], ["Ti", "4a", 0, 0.4392, 0.9973], ["O", "4a", 0, 0.0497, 0.5272], ["O", "4a", 0, 0.1535, 1], ["O", "4a", 0, 0.2805, 0.6734], ["O", "4a", 0, 0.2976, 0.1935], ["O", "4a", 0, 0.383, 0.8091], ["O", "4a", 0, 0.4077, 0.3168], ["O", "4a", 0, 0.4889, 0.7371]], "relaxed_in": "r²SCAN", "starting_structure": "a calculated one from the Materials Project"}, "values": {"highest_mode_slope_cm-1_per_GPa": 0.4, "highest_mode_gruneisen_parameter": 0.06, "least_gruneisen_parameter_of_modes_from_50_cm-1": null, "modes": [{"frequency_cm-1": 48, "symmetry": "B2", "allowed_in": "Raman and infrared", "gruneisen_parameter": null, "slope_cm-1_per_GPa": null, "kinetic_energy_and_motion": "La 51%, O 29%, Ti 20%"}, {"frequency_cm-1": 59, "symmetry": "A1", "allowed_in": "Raman and infrared", "gruneisen_parameter": 1.4, "slope_cm-1_per_GPa": 0.6, "kinetic_energy_and_motion": "La 85%"}, {"frequency_cm-1": 72, "symmetry": "B2", "allowed_in": "Raman and infrared", "gruneisen_parameter": null, "slope_cm-1_per_GPa": null, "kinetic_energy_and_motion": "La 83%"}, {"frequency_cm-1": 74, "symmetry": "B1", "allowed_in": "Raman and infrared", "gruneisen_parameter": 3.1, "slope_cm-1_per_GPa": 1.7, "kinetic_energy_and_motion": "La 68%, Ti 20%"}, {"frequency_cm-1": 75, "symmetry": "A2", "allowed_in": "Raman", "gruneisen_parameter": 1.7, "slope_cm-1_per_GPa": 0.9, "kinetic_energy_and_motion": "La 71%, Ti 24%"}, {"frequency_cm-1": 87, "symmetry": "A1", "allowed_in": "Raman and infrared", "gruneisen_parameter": null, "slope_cm-1_per_GPa": null, "kinetic_energy_and_motion": "La 61%, O 28%"}, {"frequency_cm-1": 93, "symmetry": "A1", "allowed_in": "Raman and infrared", "gruneisen_parameter": 1.4, "slope_cm-1_per_GPa": 1.0, "kinetic_energy_and_motion": "La 90%"}, {"frequency_cm-1": 96, "symmetry": "A2", "allowed_in": "Raman", "gruneisen_parameter": 2.7, "slope_cm-1_per_GPa": 2.0, "kinetic_energy_and_motion": "La 77%, Ti 19%"}, {"frequency_cm-1": 113, "symmetry": "B2", "allowed_in": "Raman and infrared", "gruneisen_parameter": 1.6, "slope_cm-1_per_GPa": 1.4, "kinetic_energy_and_motion": "La 76%"}, {"frequency_cm-1": 128, "symmetry": "B2", "allowed_in": "Raman and infrared", "gruneisen_parameter": 2.4, "slope_cm-1_per_GPa": 2.3, "kinetic_energy_and_motion": "La 58%, O 30%"}, {"frequency_cm-1": 132, "symmetry": "B1", "allowed_in": "Raman and infrared", "gruneisen_parameter": 4.6, "slope_cm-1_per_GPa": 4.5, "kinetic_energy_and_motion": "Ti 61%, La 23%, O 16%"}, {"frequency_cm-1": 139, "symmetry": "A1", "allowed_in": "Raman and infrared", "gruneisen_parameter": null, "slope_cm-1_per_GPa": null, "kinetic_energy_and_motion": "La 52%, O 42%"}, {"frequency_cm-1": 141, "symmetry": "A2", "allowed_in": "Raman", "gruneisen_parameter": 4.4, "slope_cm-1_per_GPa": 4.7, "kinetic_energy_and_motion": "Ti 61%, La 35%"}, {"frequency_cm-1": 142, "symmetry": "B1", "allowed_in": "Raman and infrared", "gruneisen_parameter": 2.6, "slope_cm-1_per_GPa": 2.7, "kinetic_energy_and_motion": "La 37%, Ti 33%, O 30%"}, {"frequency_cm-1": 146, "symmetry": "A2", "allowed_in": "Raman", "gruneisen_parameter": 2.2, "slope_cm-1_per_GPa": 2.4, "kinetic_energy_and_motion": "Ti 55%, O 38%"}, {"frequency_cm-1": 172, "symmetry": "B2", "allowed_in": "Raman and infrared", "gruneisen_parameter": null, "slope_cm-1_per_GPa": null, "kinetic_energy_and_motion": "O 45%, La 35%, Ti 20%"}, {"frequency_cm-1": 173, "symmetry": "A1", "allowed_in": "Raman and infrared", "gruneisen_parameter": 3.69, "slope_cm-1_per_GPa": 4.8, "kinetic_energy_and_motion": "O 54%, Ti 37%"}, {"frequency_cm-1": 182, "symmetry": "A1", "allowed_in": "Raman and infrared", "gruneisen_parameter": 1.59, "slope_cm-1_per_GPa": 2.2, "kinetic_energy_and_motion": "O 69%, Ti 19%"}, {"frequency_cm-1": 204, "symmetry": "B2", "allowed_in": "Raman and infrared", "gruneisen_parameter": 2.11, "slope_cm-1_per_GPa": 3.2, "kinetic_energy_and_motion": "O 57%, Ti 36%"}, {"frequency_cm-1": 209, "symmetry": "B1", "allowed_in": "Raman and infrared", "gruneisen_parameter": -0.13, "slope_cm-1_per_GPa": -0.2, "kinetic_energy_and_motion": "Ti 58%, O 40%; stretches Ti–O"}, {"frequency_cm-1": 210, "symmetry": "A1", "allowed_in": "Raman and infrared", "gruneisen_parameter": 1.26, "slope_cm-1_per_GPa": 2.0, "kinetic_energy_and_motion": "O 66%, Ti 23%"}, {"frequency_cm-1": 217, "symmetry": "B2", "allowed_in": "Raman and infrared", "gruneisen_parameter": 0.6, "slope_cm-1_per_GPa": 1.0, "kinetic_energy_and_motion": "O 70%, Ti 21%"}, {"frequency_cm-1": 218, "symmetry": "A1", "allowed_in": "Raman and infrared", "gruneisen_parameter": 1.94, "slope_cm-1_per_GPa": 3.2, "kinetic_energy_and_motion": "O 69%, Ti 27%"}, {"frequency_cm-1": 225, "symmetry": "A2", "allowed_in": "Raman", "gruneisen_parameter": -0.66, "slope_cm-1_per_GPa": -1.1, "kinetic_energy_and_motion": "O 60%, Ti 39%"}, {"frequency_cm-1": 240, "symmetry": "B1", "allowed_in": "Raman and infrared", "gruneisen_parameter": 2.06, "slope_cm-1_per_GPa": 3.7, "kinetic_energy_and_motion": "O 93%"}, {"frequency_cm-1": 246, "symmetry": "B2", "allowed_in": "Raman and infrared", "gruneisen_parameter": 1.0, "slope_cm-1_per_GPa": 1.9, "kinetic_energy_and_motion": "O 87%"}, {"frequency_cm-1": 261, "symmetry": "A1", "allowed_in": "Raman and infrared", "gruneisen_parameter": 1.26, "slope_cm-1_per_GPa": 2.5, "kinetic_energy_and_motion": "O 81%"}, {"frequency_cm-1": 278, "symmetry": "B2", "allowed_in": "Raman and infrared", "gruneisen_parameter": 0.94, "slope_cm-1_per_GPa": 2.0, "kinetic_energy_and_motion": "O 87%"}, {"frequency_cm-1": 281, "symmetry": "A2", "allowed_in": "Raman", "gruneisen_parameter": 1.27, "slope_cm-1_per_GPa": 2.7, "kinetic_energy_and_motion": "O 94%"}, {"frequency_cm-1": 287, "symmetry": "A1", "allowed_in": "Raman and infrared", "gruneisen_parameter": 0.18, "slope_cm-1_per_GPa": 0.4, "kinetic_energy_and_motion": "O 92%"}, {"frequency_cm-1": 294, "symmetry": "B1", "allowed_in": "Raman and infrared", "gruneisen_parameter": 1.26, "slope_cm-1_per_GPa": 2.8, "kinetic_energy_and_motion": "O 89%"}, {"frequency_cm-1": 303, "symmetry": "B2", "allowed_in": "Raman and infrared", "gruneisen_parameter": 0.67, "slope_cm-1_per_GPa": 1.5, "kinetic_energy_and_motion": "O 82%, Ti 18%"}, {"frequency_cm-1": 325, "symmetry": "A2", "allowed_in": "Raman", "gruneisen_parameter": 1.12, "slope_cm-1_per_GPa": 2.8, "kinetic_energy_and_motion": "O 99%"}, {"frequency_cm-1": 325, "symmetry": "A1", "allowed_in": "Raman and infrared", "gruneisen_parameter": 0.07, "slope_cm-1_per_GPa": 0.2, "kinetic_energy_and_motion": "O 76%, Ti 22%"}, {"frequency_cm-1": 343, "symmetry": "B2", "allowed_in": "Raman and infrared", "gruneisen_parameter": 0.41, "slope_cm-1_per_GPa": 1.1, "kinetic_energy_and_motion": "O 74%, Ti 23%"}, {"frequency_cm-1": 343, "symmetry": "A2", "allowed_in": "Raman", "gruneisen_parameter": 1.9, "slope_cm-1_per_GPa": 4.9, "kinetic_energy_and_motion": "O 98%"}, {"frequency_cm-1": 344, "symmetry": "A1", "allowed_in": "Raman and infrared", "gruneisen_parameter": 0.79, "slope_cm-1_per_GPa": 2.0, "kinetic_energy_and_motion": "O 75%, Ti 23%"}, {"frequency_cm-1": 362, "symmetry": "A1", "allowed_in": "Raman and infrared", "gruneisen_parameter": 0.48, "slope_cm-1_per_GPa": 1.3, "kinetic_energy_and_motion": "O 69%, Ti 30%"}, {"frequency_cm-1": 369, "symmetry": "B1", "allowed_in": "Raman and infrared", "gruneisen_parameter": 1.12, "slope_cm-1_per_GPa": 3.1, "kinetic_energy_and_motion": "O 98%"}, {"frequency_cm-1": 388, "symmetry": "B2", "allowed_in": "Raman and infrared", "gruneisen_parameter": 0.75, "slope_cm-1_per_GPa": 2.2, "kinetic_energy_and_motion": "O 52%, Ti 46%"}, {"frequency_cm-1": 395, "symmetry": "A2", "allowed_in": "Raman", "gruneisen_parameter": 0.84, "slope_cm-1_per_GPa": 2.5, "kinetic_energy_and_motion": "O 99%"}, {"frequency_cm-1": 406, "symmetry": "B1", "allowed_in": "Raman and infrared", "gruneisen_parameter": 1.01, "slope_cm-1_per_GPa": 3.1, "kinetic_energy_and_motion": "O 100%"}, {"frequency_cm-1": 410, "symmetry": "A1", "allowed_in": "Raman and infrared", "gruneisen_parameter": 0.81, "slope_cm-1_per_GPa": 2.5, "kinetic_energy_and_motion": "O 70%, Ti 29%"}, {"frequency_cm-1": 418, "symmetry": "B2", "allowed_in": "Raman and infrared", "gruneisen_parameter": 0.19, "slope_cm-1_per_GPa": 0.6, "kinetic_energy_and_motion": "O 80%, Ti 18%"}, {"frequency_cm-1": 432, "symmetry": "B2", "allowed_in": "Raman and infrared", "gruneisen_parameter": 0.45, "slope_cm-1_per_GPa": 1.5, "kinetic_energy_and_motion": "O 54%, Ti 43%"}, {"frequency_cm-1": 443, "symmetry": "A1", "allowed_in": "Raman and infrared", "gruneisen_parameter": 0.82, "slope_cm-1_per_GPa": 2.7, "kinetic_energy_and_motion": "O 85%"}, {"frequency_cm-1": 464, "symmetry": "B2", "allowed_in": "Raman and infrared", "gruneisen_parameter": 0.99, "slope_cm-1_per_GPa": 3.4, "kinetic_energy_and_motion": "O 97%"}, {"frequency_cm-1": 481, "symmetry": "A2", "allowed_in": "Raman", "gruneisen_parameter": 1.24, "slope_cm-1_per_GPa": 4.5, "kinetic_energy_and_motion": "O 100%; stretches Ti–O"}, {"frequency_cm-1": 487, "symmetry": "A1", "allowed_in": "Raman and infrared", "gruneisen_parameter": 1.0, "slope_cm-1_per_GPa": 3.6, "kinetic_energy_and_motion": "O 84%, Ti 16%"}, {"frequency_cm-1": 492, "symmetry": "B1", "allowed_in": "Raman and infrared", "gruneisen_parameter": 1.19, "slope_cm-1_per_GPa": 4.4, "kinetic_energy_and_motion": "O 100%; stretches Ti–O"}, {"frequency_cm-1": 502, "symmetry": "B2", "allowed_in": "Raman and infrared", "gruneisen_parameter": 1.24, "slope_cm-1_per_GPa": 4.7, "kinetic_energy_and_motion": "O 81%, Ti 18%"}, {"frequency_cm-1": 517, "symmetry": "A2", "allowed_in": "Raman", "gruneisen_parameter": 1.03, "slope_cm-1_per_GPa": 4.0, "kinetic_energy_and_motion": "O 100%; stretches Ti–O"}, {"frequency_cm-1": 534, "symmetry": "B2", "allowed_in": "Raman and infrared", "gruneisen_parameter": 1.19, "slope_cm-1_per_GPa": 4.8, "kinetic_energy_and_motion": "O 92%; stretches Ti–O"}, {"frequency_cm-1": 537, "symmetry": "A1", "allowed_in": "Raman and infrared", "gruneisen_parameter": 1.41, "slope_cm-1_per_GPa": 5.7, "kinetic_energy_and_motion": "O 71%, Ti 28%; stretches Ti–O"}, {"frequency_cm-1": 539, "symmetry": "B1", "allowed_in": "Raman and infrared", "gruneisen_parameter": 1.06, "slope_cm-1_per_GPa": 4.3, "kinetic_energy_and_motion": "O 100%; stretches Ti–O"}, {"frequency_cm-1": 571, "symmetry": "A1", "allowed_in": "Raman and infrared", "gruneisen_parameter": -0.24, "slope_cm-1_per_GPa": -1.0, "kinetic_energy_and_motion": "O 89%; stretches Ti–O"}, {"frequency_cm-1": 609, "symmetry": "A1", "allowed_in": "Raman and infrared", "gruneisen_parameter": 1.03, "slope_cm-1_per_GPa": 4.7, "kinetic_energy_and_motion": "O 86%; stretches Ti–O"}, {"frequency_cm-1": 625, "symmetry": "B2", "allowed_in": "Raman and infrared", "gruneisen_parameter": 1.38, "slope_cm-1_per_GPa": 6.5, "kinetic_energy_and_motion": "O 79%, Ti 20%; stretches Ti–O"}, {"frequency_cm-1": 644, "symmetry": "B2", "allowed_in": "Raman and infrared", "gruneisen_parameter": 0.65, "slope_cm-1_per_GPa": 3.2, "kinetic_energy_and_motion": "O 86%; stretches Ti–O"}, {"frequency_cm-1": 735, "symmetry": "B2", "allowed_in": "Raman and infrared", "gruneisen_parameter": 0.55, "slope_cm-1_per_GPa": 3.0, "kinetic_energy_and_motion": "O 87%; stretches Ti–O"}, {"frequency_cm-1": 774, "symmetry": "A1", "allowed_in": "Raman and infrared", "gruneisen_parameter": 0.77, "slope_cm-1_per_GPa": 4.5, "kinetic_energy_and_motion": "O 82%, Ti 18%; stretches Ti–O"}, {"frequency_cm-1": 794, "symmetry": "B2", "allowed_in": "Raman and infrared", "gruneisen_parameter": 0.32, "slope_cm-1_per_GPa": 1.9, "kinetic_energy_and_motion": "O 86%; stretches Ti–O"}, {"frequency_cm-1": 815, "symmetry": "A1", "allowed_in": "Raman and infrared", "gruneisen_parameter": 0.06, "slope_cm-1_per_GPa": 0.4, "kinetic_energy_and_motion": "O 80%, Ti 19%; stretches Ti–O"}], "bulk_modulus_GPa": 133, "percent_change_of_axes_for_1_percent_of_volume": {"a": 0.03, "b": 0.45, "c": 0.51}}, "ground_state": {"method": "r²SCAN", "program": "dft", "energy_above_hull_meV_per_atom": 7, "magnetic_order": "none"}, "notes_on_the_results": {"notes": ["The lines at 72, 87, 139 and 172 cm⁻¹ move too unevenly on the two sides to have a single slope. Squeezing and stretching give Grüneisen parameters of 0.79 and −1.39 at 72 cm⁻¹; 2.72 and 0.61 at 87 cm⁻¹; 1.15 and −0.44 at 139 cm⁻¹; 1.45 and 0.57 at 172 cm⁻¹. Any other figure for such a line is the mean of the two sides', and counts as no value.", "Its harmonic spectrum, by frozen waves, has a mode of 91i cm⁻¹ at q = (1/2, 1/2, 0), so the crystal may distort at 0 K, and all of this is for the undistorted structure.", "The remaining notes are on the crystal's structure and ground state.", "The crystal lies 7 meV per atom above another structure of this formula, a measured one (COD 1001022) in space group P2_1."]}, "run_times": {"this_property": ["r²SCAN relaxation in a fixed cell, 8 runs (22 atoms, 160 k-points): from 37 s (4 steps) to 84 s (8 steps) on 16 vCPUs (AMD EPYC), summing to 7.7 min.", "r²SCAN DFPT Γ-point phonons with their ground state, 3 runs (22 atoms, 40 k-points): 64 to 74 s each on 16 vCPUs (AMD EPYC), summing to 3.4 min.", "Together these used 3.0 vCPU-hours."]}}